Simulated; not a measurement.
{"formula": "Sr4Hf3IrO12", "space_group": "P-1", "property": "dielectric response", "method": {"name": "PBEsol+U (U = 2.5 eV on Ir) perturbation theory, at 0 K, in its magnetic order", "program": "dft", "known_error": "In our tests of PBEsol on magnetic insulators, nearly all with a U, the electronic permittivity was typically 17% above the measured one (17 crystals, whose mean errors ran from 5 to 40%), and the static one typically 15% off, mostly too high, and at worst by about 43% (19, many measured at room temperature), but no tested crystal had a moment on a 4d or 5d metal."}, "notes": ["HSE06, or a U, can also open a gap in a crystal that is really a metal, and an insulator's response then doesn't apply to it.", "The indices and the reflectance, at normal incidence, hold well below the gap and above the vibrations, and the polarisability is by Clausius and Mossotti's relation. A single permittivity is a mean over directions, and the single index and the reflectance follow from the mean electronic permittivity. The principal indices are listed lowest first, and the birefringence is their spread.", "Tensors have x along a and y in the plane of a and b, and a Born tensor is that of the atom at its site's listed position, with a row for each direction of the field. An element's sites are numbered in the structure's order.", "The listed frequencies are harmonic, at Γ and transverse, with each degenerate set given once. Stability away from Γ wasn't calculated.", "The remaining notes are on the crystal's structure and ground state.", "Without a U, r²SCAN can turn an insulating oxide or halide with moments into a metal.", "The magnetic orders were compared without spin–orbit coupling, which is strong on Ir, and can change which is lowest.", "r²SCAN can give a metal moments that are too large, or that the real one lacks, and can choose the wrong order."], "caution": "Some of these results are doubtful; see the notes after them.", "structure": {"cell": {"a": 5.724, "b": 5.728, "c": 8.111, "alpha": 89.91, "beta": 90.11, "gamma": 90.4}, "sites": [["Sr", "2i", 0.0231, 0.5016, 0.2571], ["Sr", "2i", 0.4819, 0.0042, 0.7439], ["Hf", "1a", 0, 0, 0], ["Hf", "1b", 0, 0, 0.5], ["Hf", "1e", 0.5, 0.5, 0], ["Ir", "1h", 0.5, 0.5, 0.5], ["O", "2i", 0.0055, 0.9402, 0.7496], ["O", "2i", 0.2062, 0.2945, 0.9677], ["O", "2i", 0.2387, 0.2722, 0.531], ["O", "2i", 0.2681, 0.7661, 0.4714], ["O", "2i", 0.2946, 0.7943, 0.028], ["O", "2i", 0.4876, 0.4422, 0.2545]], "relaxed_in": "r²SCAN", "starting_structure": "a guess, made by putting other elements into another crystal's structure, and relaxing or resizing it with learned potentials"}, "values": {"static_permittivity": 28.7, "electronic_permittivity": 5.83, "ionic_permittivity": 22.9, "refractive_index": 2.42, "principal_refractive_indices": [2.323, 2.406, 2.513], "birefringence": 0.19, "reflectance_below_the_gap": 0.172, "electronic_polarisability_Å3_per_formula_unit": 38.7, "static_permittivity_tensor": [[32.2, 0.6, -5.9], [0.6, 25.4, 0.4], [-5.9, 0.4, 28.5]], "electronic_permittivity_tensor": [[5.95, 0.24, 0], [0.24, 6.16, -0.04], [0, -0.04, 5.4]], "born_charges_e": [{"site": "Sr1", "mean": 2.58, "tensor": [[2.73, -0.21, 0.06], [-0.05, 2.46, -0.03], [0.09, -0.01, 2.54]]}, {"site": "Sr2", "mean": 2.54, "tensor": [[2.39, 0.2, 0.02], [0.06, 2.69, -0.04], [0.01, 0.02, 2.54]]}, {"site": "Hf1", "mean": 5.77, "tensor": [[5.72, 0.37, 0.02], [-0.3, 5.76, -0.42], [-0.08, 0.31, 5.84]]}, {"site": "Hf2", "mean": 6.31, "tensor": [[6.74, 0.51, 0.02], [-0.04, 6.71, 0.47], [0.04, -0.49, 5.49]]}, {"site": "Hf3", "mean": 6.12, "tensor": [[5.63, -0.27, 0.01], [0.32, 5.66, 0.47], [-0.06, -0.47, 7.06]]}, {"site": "Ir", "mean": 3.84, "tensor": [[3.71, 0.83, -0.44], [0.98, 3.59, -0.13], [-0.05, 0.22, 4.21]]}, {"site": "O1", "mean": -2.84, "tensor": [[-1.92, -0.16, -0.04], [-0.06, -2.08, 0.03], [0, -0.05, -4.52]]}, {"site": "O2", "mean": -2.84, "tensor": [[-3.21, -1.34, -0.08], [-1.3, -3.17, 0.05], [-0.08, 0.07, -2.13]]}, {"site": "O3", "mean": -2.63, "tensor": [[-3.24, -1.72, 0.28], [-1.72, -3.12, -0.07], [0.17, 0.01, -1.53]]}, {"site": "O4", "mean": -2.46, "tensor": [[-3.05, 1.31, 0.02], [1.45, -2.94, -0.05], [-0.02, 0.09, -1.39]]}, {"site": "O5", "mean": -2.79, "tensor": [[-3.18, 1.28, -0.08], [1.26, -3.14, -0.01], [-0.07, -0.04, -2.04]]}, {"site": "O6", "mean": -2.59, "tensor": [[-1.43, -0.08, 0.02], [-0.14, -1.56, -0.07], [-0.03, 0.11, -4.77]]}], "infrared_active_frequencies_cm-1": [83, 87, 91, 101, 108, 116, 121, 135, 137, 170, 176, 190, 200, 202, 210, 218, 229, 240, 279, 291, 299, 312, 318, 331, 334, 366, 411, 524, 539, 544, 562, 563, 573], "permittivity_that_each_adds": [1.52, 0.22, 1.52, 1.18, 0.35, 0.72, 1.67, 0.95, 1.36, 0.54, 1.11, 0.64, 1.87, 0.38, 0.86, 0.42, 0.42, 0.88, 1.03, 1.66, 0.14, 0.15, 0.31, 0.46, 0.1, 0.09, 0.06, 0.29, 0.19, 0.19, 0.54, 0.56, 0.46], "other_optical_frequencies_cm-1": [79, 98, 110, 112, 126, 145, 149, 153, 166, 232, 261, 271, 298, 313, 362, 367, 392, 427, 572, 606, 662, 739, 776, 815], "highest_polar_longitudinal_frequency_cm-1": 711}, "ground_state": {"method": "r²SCAN", "program": "dft", "energy_above_hull_meV_per_atom": 10, "magnetic_order": "ferromagnetic", "kind_of_order_is_decided_in_this_method": false}, "notes_on_the_results": {"notes": ["Those differ slightly, which adds to the error of any difference between the runs, and can by itself fail a check.", "In r²SCAN the gap is under 0.3 eV, so the crystal was relaxed again in PBEsol+U, with a U of 2.5 eV on Ir. These results are for that crystal, and the structure that is given is the one from which it began. The new cell is 1.3% smaller, and its gap on the k-mesh is 0.18 eV.", "The k-mesh may be coarse for the vibrations. It wasn't refined further, since a small error in their forces would change the static permittivity by under 4%.", "The least direct gap is only 0.53 eV in PBEsol+U, whose gaps are usually too narrow, so the electronic permittivity and the figures that grow with it may be too large. In our tests r²SCAN's ε∞ was 7% above measurement in GaAs, but 29% in Cu₂O, whose band edge has d states.", "Of the 22.9 that the ions add to the mean permittivity, 1.87 comes from the vibration at 200 cm⁻¹ (kinetic energy 57% Hf, 23% O and 15% Ir). The lowest vibration that adds 0.1 or more is at 83 cm⁻¹ (44% Sr, 40% Hf and 11% O), and adds 1.52. The polar vibrations' mean frequency, weighted by what each adds and taken over inverse squares, is 144 cm⁻¹.", "The lowest optical vibration's kinetic energy is 75% Sr and 25% O, and the highest one's 100% O.", "The crystal has no gap in r²SCAN, and a separate run found one of 1.10 eV in HSE06. That gap is without spin–orbit coupling, which could narrow or close it.", "With so narrow a gap the electronic permittivity can be far off.", "The structure's symmetry forbids piezoelectricity.", "The remaining notes are on the crystal's structure and ground state.", "The magnetic order is undecided, since the lowest states are too close to rank with confidence.", "Spin–orbit coupling takes the ground state's largest spin moment from 0.47 to 0.27 μB."]}, "run_times": {"this_property": ["PBEsol+U single point, 8 runs (20 atoms, spin-polarised): from 21 s (24 k-points, light settings) to 48 s (36 k-points) on 4 vCPUs (Intel Xeon), summing to 4.0 min.", "PBEsol+U single point, 2 runs (20 atoms, spin-polarised): 32 s (150 k-points) and 1.7 min (192 k-points) on 16 vCPUs (Intel Xeon).", "PBEsol+U search for the lowest filling of the orbitals, 2 runs (20 atoms, spin-polarised, light settings): 26 s (12 k-points) and 3.0 min (8 k-points) on 4 vCPUs (Intel Xeon).", "PBEsol+U relaxation (20 atoms, 64 k-points, spin-polarised, 7 steps): 40 s on 16 vCPUs (AMD EPYC).", "PBEsol+U single point (20 atoms, 24 k-points, spin-polarised, light settings): 55 s on 4 vCPUs (Intel Xeon).", "PBEsol+U single point with band energies, 3 runs (20 atoms, 150 k-points, spin-polarised): from 23 s (bands at 60 k-points) to 72 s (bands at 259 k-points) on 16 vCPUs, summing to 2.1 min.", "PBEsol+U DFPT Γ-point phonons, permittivity and Born charges with their ground state (20 atoms, 150 k-points, further k-points of its own for the field's response, spin-polarised): 19 min on 16 vCPUs (Intel Xeon).", "Together these used 6.9 vCPU-hours."]}}